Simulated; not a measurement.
{"formula": "DyCuGe", "space_group": "P6_3mc", "property": "surface energy and work function", "of": {"face": "(0 0 0 1)", "terminations": ["Cu, with Ge at 0.35 Å beneath it as cut", "Dy, with Ge at 1.67 Å beneath it as cut"]}, "method": {"name": "r²SCAN on a slab", "program": "our DFT code", "known_error": "In our r²SCAN tests, work functions were 0.2 eV too low on average and up to 0.7 (37 faces of 16 crystals), and five elements' mean surface energies within 21% of measurement; compounds' are untested."}, "notes": ["The surface stress is rough: in our test on one face of a metal, it went from 0.8 to 1.9 N/m with the mesh and the thickness.", "The cut breaks 19.5 Dy–Cu (2.93 Å), 19.5 Dy–Ge (3.14 Å) and 6.5 Dy–Dy (3.65 Å) bonds per nm², for the two new faces together.", "The slab's two sides differ, so its energy and stress are their means, and any pair of numbers is in the order of the terminations.", "The slab is bare and stoichiometric. A learned potential (PET-OMat) chose its cut and starting positions, from which r²SCAN relaxed it, with its middle held. A reconstruction may have been missed, and no other thickness was tried.", "The remaining notes are on the crystal's structure and ground state.", "Dy is calculated as trivalent, with its 4f electrons held in the core, so their moment and levels are left out. Its PAW file is pslibrary's, regenerated with an added f projector that was set by agreement with VASP."], "values": {"mean_surface_energy_J_per_m2": 1.72, "work_function_eV": [5.02, 3.6], "mean_tensile_surface_stress_averaged_over_directions_N_per_m": 1.2, "outer_atoms_move_out_from_slab_middle_A": [{"Cu": -0.23}, {"Dy": -0.05}]}, "structure": {"cell": {"a": 4.212, "c": 7.305}, "sites": [["Dy", "2a", 0, 0, 0], ["Cu", "2b", "1/3", "2/3", 0.2231], ["Ge", "2b", "1/3", "2/3", 0.7708]], "relaxed_in": "r²SCAN", "starting_structure": "a calculated one from the Materials Project", "slab": {"atoms": 12, "thickness_A": 14.6, "surface_cell": {"a": 4.21, "b": 4.21, "gamma": 120.0}}}, "ground_state": {"method": "r²SCAN", "program": "our DFT code", "energy_above_hull_meV_per_atom": 0, "magnetic_order_without_4f_moments": "none"}, "notes_on_the_results": {"notes": ["Another cut of this face gives 1.64 J/m², as the mean of its two sides."]}, "run_times": {"this_property": ["The learned potential PET-OMat, first guess at the structure, which DFT may not use (6 atoms): 12 s on 4 vCPUs (AMD EPYC).", "The learned potential PET-OMat, screening and relaxations of candidate slabs, 3 runs (at most 112 atoms): from 41 s (1 face) to 4.4 min (13 faces) on 16 vCPUs (AMD EPYC), summing to 5.9 min.", "Our DFT code, r²SCAN relaxation in a fixed cell, 5 runs (cell with vacuum): from 17 s (12 atoms, 81 k-points, 6 steps) to 2.3 min (30 atoms, 36 k-points, 10 steps) on 16 vCPUs (AMD EPYC), summing to 5.0 min.", "Our DFT code, r²SCAN single point, 5 runs: from 30 s (12 atoms, 936 k-points) to 2.0 min (24 atoms, 104 k-points, cell with vacuum) on 16 vCPUs, summing to 5.3 min.", "Our DFT code, r²SCAN single point, 4 runs: from 21 s (6 atoms, 1,521 k-points) to 86 s (6 atoms, 1,872 k-points) on 4 vCPUs (AMD EPYC), summing to 4.2 min.", "Together these used 4.6 vCPU-hours.", "These runs were for 5 cuts of its faces together."]}}